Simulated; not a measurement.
{"formula": "Bi3InSn2Se8", "space_group": "C2/m", "property": "point defect", "of": {"defect": "Pb on Bi's site", "site": ["Bi", "4i", 0.3495, 0, 0.1396]}, "method": {"name": "HSE06 supercell at one k-point, with the atoms held where r²SCAN+rVV10 left them after a search in PBEsol, and corrected for its size", "program": "VASP 6.6.1, with our DFT code for the band gap and the permittivities, and pydefect 0.10.1 for the correction", "known_error": "Only two deep acceptors' levels were checked, which were 0.06 and 0.13 eV deeper than measured."}, "notes": ["Spin–orbit coupling is left out, and could move a level in the 6p shell of Pb by half an eV or more, though hardly one in its 6s shell.", "Only the nearest neighbours are listed, so longer bonds may be left out.", "A shallow level's depth isn't the hybrid's own, since the model takes its mass and permittivity from the study in r²SCAN.", "The remaining notes are on the crystal's structure and ground state.", "Without spin–orbit coupling, the gap in r²SCAN+rVV10 of a compound of Pb, Bi or Po can be far wider than the real one, as it is in PbTe and Bi₂Te₃.", "With spin–orbit coupling a gap in r²SCAN+rVV10 is usually too narrow, so it needn't be nearer the real one than the gap without."], "caution": "Some of these results are doubtful; see the notes after them.", "structure": {"cell": {"a": 13.636, "b": 4.123, "c": 15.429, "beta": 114.09}, "sites": [["Bi", "2a", 0, 0, 0], ["Bi", "4i", 0.3495, 0, 0.1396], ["In", "2d", 0, 0.5, 0.5], ["Sn", "4i", 0.2819, 0, 0.6428], ["Se", "4i", 0.0028, 0, 0.1918], ["Se", "4i", 0.1184, 0, 0.4648], ["Se", "4i", 0.3354, 0, 0.9365], ["Se", "4i", 0.3397, 0, 0.3209]], "relaxed_in": "r²SCAN+rVV10", "starting_structure": "a calculated one from the Open Quantum Materials Database"}, "values": {"host_band_gap_eV": 0.65, "stable_charges": [0, -1], "transition_levels": [{"charges": "0/-1", "above_valence_band_eV": 0.0, "below_conduction_band_eV": 0.65, "kind": "shallow acceptor"}]}, "ground_state": {"method": "r²SCAN+rVV10", "program": "our DFT code", "energy_above_hull_meV_per_atom": 8, "magnetic_order": "none"}, "notes_on_the_results": {"notes": ["Charges from +1 to −1 were calculated, in a supercell of 70 atoms whose images lie 12.4 Å apart. There, at one mean-value k-point, away from Γ, VASP relaxed nine defect structures with PBEsol, and then, with r²SCAN+rVV10, the best at each charge that the defect held. A relaxation stops, often at its first step in the second functional, once it is predicted to gain under 4 meV more in the first or 8 meV in the second, and that gain is counted. One that runs out of steps may have up to 50 meV left. The size correction (after Kumagai and Oba) uses a static permittivity of 26 to 69 by axis. Of two sites it is on the one that is lowest at a charge of −1, by 0.01 eV in PBEsol. Its other charges were started only there, and on another site its levels may differ.", "VASP then ran HSE06 on two of the defect's structures and on the perfect cell, with the atoms held. Those are the states that were stable in r²SCAN or might become so, and the hybrid hasn't tested any other charge. The valence-band top is the perfect cell's highest level, moved by r²SCAN's step from its k-point to the true top, and the gap of 0.7 eV is HSE06's by our DFT code. Spin–orbit coupling is left out, and may narrow that gap by up to about 1 eV.", "As the Fermi level rises through the gap, the defect's charge goes from 0 to −1. (0/−1) is shallow: no deeper state of its hole was found, and a hydrogen-like model with a calculated band mass of 0.56 free-electron masses binds it by under 0.01 eV. No positive state was found to be stable in the gap.", "Counting from the valence-band top, the study from r²SCAN+rVV10's energies, in the same gap, has (0/−1) shallow, under 0.01 eV from the valence-band top by a hydrogen-like model.", "At a charge of −1, it has 6 Se at 2.91 to 3.16 Å, where Bi had 6 Se at 2.81 to 3.09 Å.", "In HSE06 some of the charge is in a band at a charge of 0, so that state is left out.", "These further numbers aren't settled. A state at a charge of 0 isn't counted, since some of the charge is in a band. If it is counted, then by HSE06's own states, at 0 and −1, (0/−1) lies 0.06 eV above the valence-band top. The energy of so spread a hole depends on the cell. At its one k-point, the perfect crystal's highest filled level lies 0.09 eV below the valence-band top, and the hole gains up to 0.07 eV by exchange with itself.", "The remaining notes are on the crystal's structure and ground state.", "Spin–orbit coupling takes the ground state's density of states at the Fermi level from 0.00 to 0.03 per eV per atom."]}, "run_times": {"this_property": ["Our DFT code, r²SCAN single point (14 atoms, 36 k-points): 12 s on 4 vCPUs (AMD EPYC).", "Our DFT code, r²SCAN single point (14 atoms, 135 k-points): 10 s on 16 vCPUs (Intel Xeon).", "Our DFT code, r²SCAN single point with band energies, 3 runs (14 atoms, 80 k-points): from 26 s (bands at 10 k-points) to 75 s (bands at 98 k-points) on 4 vCPUs (Intel Xeon), summing to 2.2 min.", "Our DFT code, r²SCAN single point with band energies, 3 runs (14 atoms): from 7 s (64 k-points, bands at 4 k-points) to 15 s (80 k-points, bands at 10 k-points) on 16 vCPUs, summing to 32 s.", "Our DFT code, HSE06 single point with band energies (14 atoms, 40 k-points, bands at 4 k-points): 3.2 min on 32 vCPUs (AMD EPYC).", "Our DFT code, r²SCAN DFPT Γ-point phonons, permittivity and Born charges with their ground state (14 atoms, 135 k-points, 270-point k-mesh for the density and further k-points of its own for the field's response): 5.9 min on 16 vCPUs (AMD EPYC).", "pydefect, finite-size charge corrections, 9 runs: 2 to 3 s each on 4 vCPUs (AMD EPYC), summing to 20 s.", "Its runs, timed or not, include those on the perfect crystal, and the semilocal search for the defect's structures."]}}